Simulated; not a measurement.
{"formula": "P2Se", "space_group": "C2/m", "property": "effective masses", "method": {"name": "r²SCAN+rVV10 without spin–orbit coupling or phonons, as the bare bands' conductivity masses, averaged over each edge's carriers at 300 K", "program": "The DFT code and BoltzTraP2 26.3.1"}, "notes": ["A carrier's mass is the harmonic mean over directions.", "The distance to the next band is the least at one k-point, among the states within 0.1 eV of the edge.", "Coordinates of k are in the reciprocal axes of the conventional cell."], "caution": "Some of these results are doubtful; see the notes after them.", "values": {"electron_mass_mₑ": 0.71, "electron_masses_by_direction_mₑ": {"along b": 0.41, "at 19° from the normal to the ab plane": 0.66, "at 19° from a": 3.8}, "electron_density_of_states_mass_mₑ": 2.4, "effective_density_of_conduction_states_at_300_K_per_cm3": 9.4e+19, "conduction_bottom_at": "near k = (0.61, 0.38, −0.37)", "distance_to_the_next_conduction_band_eV": 0.58, "hole_mass_mₑ": 0.51, "hole_masses_by_direction_mₑ": {"at 12° from [101]": 0.22, "at 24° from c": 1.3, "along b": 2.2}, "hole_density_of_states_mass_mₑ": 0.87, "effective_density_of_valence_states_at_300_K_per_cm3": 2e+19, "valence_top_at": "zone-boundary point k = (1, 0, −0.5)", "distance_to_the_next_valence_band_eV": 1.04}, "structure": {"cell": {"a": 10.703, "b": 3.313, "c": 8.697, "beta": 95.6}, "sites": [["P", "4i", 0.0939, 0, 0.1853], ["P", "4i", 0.2795, 0, 0.0848], ["Se", "4i", 0.3602, 0, 0.6351]], "relaxed_in": "r²SCAN+rVV10", "starting_structure": "a calculated one from the Alexandria database"}, "ground_state": {"method": "r²SCAN+rVV10", "program": "dft", "energy_above_hull_meV_per_atom": 91, "magnetic_order": "none"}, "notes_on_the_results": {"notes": ["The gap of these bands, 0.59 eV, is well under HSE06's with spin–orbit coupling, 1.08, so a light band's mass is probably too light.", "The interpolation failed our checks on a uniform k-mesh of 396 points, so these masses are from one of 1,008, with any finer points near the band edges.", "The remaining notes are on the crystal's structure and ground state.", "The crystal's relaxation began in space group P-1 with 6 atoms in the primitive cell, and ended within 0.03 Å of the higher symmetry of space group C2/m.", "At its size, the gap in r²SCAN+rVV10 is typically 20 to 40% too narrow, by our tests, and can be under half the real one."], "on_the_method": {"known_error": "These bands' gap is far from HSE06's, which our tests don't cover, and a light band's mass can then be off by a factor of two or more."}}, "run_times": {"this_property": ["r²SCAN+rVV10 single point with band energies, 10 runs (6 atoms, 160 k-points): from 6 s (bands at 199 k-points) to 14 s (bands at 761 k-points) on 16 vCPUs (Intel Xeon), summing to 95 s.", "r²SCAN+rVV10 single point with band energies, 2 runs (6 atoms, 160 k-points, bands at 1 k-point): 12 to 17 s each on 4 vCPUs (Intel Xeon).", "BoltzTraP2, band interpolation and Boltzmann transport (6 atoms, 3 bands, 710 irreducible k-points): 13 s on 4 vCPUs (AMD EPYC).", "BoltzTraP2, band interpolation and Boltzmann transport (6 atoms, 3 bands, 2,010 irreducible k-points): 52 s on 32 vCPUs (AMD EPYC).", "Together these used 56 vCPU-minutes."]}}